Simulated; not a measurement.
{"material": "amorphous SiO₂/largely crystalline HfO₂ with an oxide layer of 50% U and 50% Zr", "family": "dipole layers between amorphous silica and largely crystalline hafnia", "design": {"dopant": "U", "codopant": "Zr", "share": 50}, "added_cations_1e14_per_cm2": {"U": 3.63, "Zr": 3.63}, "method": "Learned potentials made this structure. NEP89 quenched the two films, and PET-MAD relaxed them, and then, with every mass set to 25 u, melted the middle of the stack at 5000 K, held it at 3200 K for 4.5 ps, cooled it to 1400 K in 9 ps and then to 100 K, and relaxed it. r²SCAN at 500 eV (PAW, Γ point, dipole correction) then relaxed it for up to 12 steps, towards 0.12 eV/Å. Atoms tagged 0 stayed where the potentials put them, and those tagged 2 moved as one body. The undoped stacks' and crystalline oxides' values were calculated beforehand in the DFT code, with the same PAW files. A threshold shift is the vacuum step of a blank, which is the same stack with a layer of HfO₂, less this stack's.", "check_against_measurements": "This method missed its check: for six elements, differences between mean shifts were 0.32 V off, where 0.25 was allowed and predicting no change gives 0.44. That supports a large change's direction, and not its size. The other quantities are unchecked. No measured shift was compared for U. No measured shift was compared for Zr.", "limits": "There is no silicon channel, gate metal or fixed charge, and the layer was put at the interface by hand. The potentials have no explicit long-range electrostatics. PET-MAD's energies favour large dipoles more than r²SCAN's do, so it probably exaggerates differences between layers. The slab's free faces can set its gap. The melt's height is fixed by an assumed volume for each oxide, which the added thickness mostly repeats.", "note": "This is one small glass. Its step scatters from glass to glass by 0.6 to 1.2 V, depending on the layer, so only the mean of many is a prediction. A state's shares are as the DFT code divides it among the atoms, and another division would give other shares.", "zero_of_the_shifts": "The blank only adds HfO₂ to HfO₂, which should shift nothing, yet its vacuum step lies 0.26 ± 0.05 V from that of the stack with no layer, for an unknown cause. So the zero of these shifts is unsure by about that much, and those from the blank were mostly more negative than the measured ones. This layer's mean shift is negative from the blank and positive from the stack with no layer, so the calculation doesn't show which way it moves a threshold.", "threshold_shift_of_all_cells_V": {"mean": -0.184, "standard_error": 0.067, "cells": 123, "mean_from_the_stack_with_no_layer": 0.084}, "r2SCAN": {"vacuum_step_hafnia_less_silica_eV": -0.996, "slab_gap_eV": 1.523, "highest_filled_state_shares": {"O": 0.93, "Si": 0.0, "Hf": 0.05, "U": 0.01, "Zr": 0.01}, "lowest_empty_state_shares": {"O": 0.09, "Si": 0.0, "Hf": 0.0, "U": 0.91, "Zr": 0.0}, "threshold_shift_V": -1.003, "largest_force_left_eV_per_angstrom": 0.105, "dopants": {"U": {"effective_coordination_number": 4.33, "oxygen_bond_angstrom": 1.991, "share_of_its_oxygens_on_Si": 0.1, "share_of_its_oxygens_on_Hf": 0.55}, "Zr": {"effective_coordination_number": 6.17, "oxygen_bond_angstrom": 2.148, "share_of_its_oxygens_on_Si": 0.09, "share_of_its_oxygens_on_Hf": 0.68}}, "Si_O_Si_bridges": 45, "oxygens_on_one_Si": 6, "O_O_bonds": 0}, "HSE06_on_that_structure": {"vacuum_step_hafnia_less_silica_eV": -1.014, "slab_gap_eV": 2.998}, "structure_from_the_learned_potentials": {"cell_angstrom": [10.5, 10.5, 30.0], "elements": "O O O O Si O O Si O O O Si O O Si O O Si O O O O O O O O O O Si O Si O Si O O Si O Si O O O O Si O Si O O Si O O Si Si Si O O Si O O O O O Si Si O Si Si O Si Si Si O O O O O O O O O O O Hf Hf O Hf Hf O O O O O O O O O O O O O Hf O Hf O Hf O O O Hf O O O O Hf O O O O O Hf O Hf O Hf Hf Hf Hf Hf Hf Hf Hf O O O Hf Hf O O Hf O O O Hf O Hf U O O O Zr O O O O O Zr Zr O O O O U O U O O O O Zr O U O O", "tags": "1011110101001111001100110100100110001000100101010101011100000001010010011121111122212121112221212222221212111222111122121121111121221222222211121111111111111111111111111111", "positions_angstrom": [[1.034, 1.975, 9.969], [8.316, 8.392, 5.581], [5.456, 3.414, 11.624], [1.487, 0.342, 12.204], [4.335, 3.653, 12.815], [8.788, 4.84, 12.966], [6.318, 6.711, 5.403], [4.277, 3.435, 10.456], [1.421, 1.264, 5.657], [6.513, 0.822, 10.648], [6.534, 1.057, 6.082], [5.37, 5.598, 6.094], [4.411, 9.769, 10.459], [4.223, 4.768, 9.529], [8.738, 8.809, 11.594], [0.278, 2.862, 12.297], [9.181, 1.003, 5.723], [1.27, 0.757, 8.954], [7.659, 2.05, 13.016], [8.019, 10.014, 12.436], [0.269, 9.429, 5.858], [5.67, 9.144, 5.89], [8.469, 7.469, 12.446], [3.584, 7.388, 9.443], [2.613, 5.385, 7.698], [6.68, 5.802, 11.744], [7.86, 4.992, 8.259], [8.038, 2.604, 7.44], [5.546, 6.392, 12.731], [3.978, 0.631, 5.858], [2.709, 4.539, 6.314], [9.008, 5.982, 10.397], [3.841, 8.281, 10.801], [3.137, 3.019, 6.611], [5.168, 0.045, 8.155], [8.206, 8.943, 8.482], [1.338, 9.87, 9.736], [0.126, 0.5, 6.24], [1.202, 4.577, 5.721], [2.591, 0.856, 8.027], [3.105, 3.507, 11.67], [9.595, 8.329, 7.903], [6.825, 8.054, 6.164], [6.109, 6.945, 14.141], [2.78, 1.459, 6.526], [4.371, 1.984, 9.72], [8.992, 4.563, 5.919], [8.296, 5.928, 11.894], [10.44, 6.802, 5.929], [9.104, 1.296, 10.921], [10.389, 5.257, 6.402], [1.268, 9.51, 11.312], [3.793, 6.082, 8.538], [10.328, 8.914, 11.595], [9.529, 3.607, 9.937], [7.725, 1.022, 11.772], [3.939, 5.173, 5.426], [8.042, 10.459, 7.916], [7.034, 8.044, 7.793], [0.086, 0.824, 7.853], [4.993, 6.322, 7.495], [9.786, 8.22, 6.288], [7.77, 4.099, 6.909], [8.144, 8.855, 10.081], [9.235, 4.966, 9.128], [5.16, 0.536, 9.739], [6.305, 4.276, 6.251], [5.329, 0.082, 6.532], [10.228, 2.464, 10.809], [7.97, 1.132, 6.804], [10.423, 5.112, 8.036], [2.425, 8.43, 11.565], [4.375, 7.367, 16.428], [4.847, 2.001, 18.889], [5.664, 7.125, 24.543], [9.692, 7.117, 21.008], [4.415, 3.596, 20.878], [7.274, 0.03, 20.666], [6.963, 6.98, 19.989], [1.291, 4.147, 17.54], [8.427, 1.874, 22.781], [1.707, 8.871, 24.169], [4.293, 0.122, 23.07], [6.959, 9.438, 15.567], [9.541, 3.624, 23.07], [5.766, 5.219, 20.412], [5.705, 5.368, 22.587], [2.577, 0.566, 14.72], [1.634, 3.976, 20.103], [7.095, 9.188, 18.474], [8.106, 7.12, 24.595], [2.854, 0.122, 24.594], [3.178, 5.372, 22.782], [10.074, 0.181, 20.789], [0.414, 7.124, 24.541], [9.378, 7.601, 16.513], [5.664, 3.621, 24.545], [0.456, 8.87, 22.584], [2.855, 3.621, 24.597], [1.706, 5.371, 24.169], [8.106, 0.121, 24.594], [6.959, 8.87, 24.171], [6.822, 6.985, 16.966], [1.707, 1.869, 24.17], [1.816, 6.988, 17.835], [0.455, 5.372, 22.583], [2.15, 9.275, 19.501], [0.473, 8.7, 20.485], [4.557, 7.181, 20.969], [3.178, 1.873, 22.781], [8.429, 8.871, 22.78], [8.426, 5.373, 22.779], [0.563, 2.114, 20.449], [10.497, 9.405, 14.59], [4.555, 5.193, 13.34], [4.653, 0.06, 20.781], [8.105, 3.623, 24.597], [5.705, 1.864, 22.587], [3.202, 7.23, 19.298], [0.454, 1.863, 22.585], [5.634, 5.962, 15.782], [1.827, 2.881, 15.311], [6.957, 1.87, 24.171], [5.528, 8.856, 17.023], [3.751, 1.788, 15.981], [0.205, 5.389, 20.43], [3.479, 0.245, 18.986], [6.034, 8.869, 20.438], [4.292, 3.623, 23.074], [8.686, 0.206, 19.017], [2.855, 7.121, 24.595], [5.706, 8.869, 22.587], [7.39, 1.748, 18.821], [9.543, 0.122, 23.068], [6.958, 5.371, 24.172], [3.178, 8.872, 22.78], [0.414, 3.624, 24.539], [4.293, 7.124, 23.07], [5.665, 0.123, 24.543], [0.414, 0.122, 24.541], [5.902, 1.64, 16.047], [6.133, 1.89, 20.504], [9.781, 3.65, 20.981], [9.543, 7.122, 23.068], [1.508, 1.792, 13.66], [4.08, 5.406, 19.055], [4.624, 8.737, 18.903], [9.964, 4.433, 15.657], [8.315, 7.296, 18.385], [4.039, 2.615, 13.975], [6.635, 4.582, 18.308], [4.781, 7.501, 11.845], [4.393, 3.65, 16.847], [1.664, 6.916, 20.534], [0.137, 2.658, 16.719], [8.504, 3.4, 14.373], [6.948, 3.676, 20.761], [1.523, 6.305, 15.122], [10.1, 1.846, 14.743], [6.835, 4.292, 15.286], [6.53, 3.013, 17.213], [2.423, 1.579, 20.081], [0.555, 5.991, 16.634], [9.785, 5.824, 18.592], [2.542, 1.757, 17.614], [9.602, 8.795, 19.034], [4.246, 10.434, 16.999], [3.231, 3.44, 18.929], [9.092, 10.481, 16.963], [8.848, 9.416, 15.289], [10.208, 1.762, 18.647], [8.498, 2.686, 16.511]]}, "structure_after_r2SCAN": {"cell_angstrom": [10.5, 10.5, 30.0], "elements": "O O O O Si O O Si O O O Si O O Si O O Si O O O O O O O O O O Si O Si O Si O O Si O Si O O O O Si O Si O O Si O O Si Si Si O O Si O O O O O Si Si O Si Si O Si Si Si O O O O O O O O O O O Hf Hf O Hf Hf O O O O O O O O O O O O O Hf O Hf O Hf O O O Hf O O O O Hf O O O O O Hf O Hf O Hf Hf Hf Hf Hf Hf Hf Hf O O O Hf Hf O O Hf O O O Hf O Hf U O O O Zr O O O O O Zr Zr O O O O U O U O O O O Zr O U O O", "tags": "1011110101001111001100110100100110001000100101010101011100000001010010011121111122212121112221212222221212111222111122121121111121221222222211121111111111111111111111111111", "positions_angstrom": [[1.053, 1.994, 9.951], [8.316, 8.392, 5.581], [5.557, 3.462, 11.383], [1.281, 0.275, 12.094], [4.502, 3.616, 12.63], [8.895, 4.942, 12.835], [6.318, 6.711, 5.403], [4.304, 3.404, 10.322], [1.421, 1.264, 5.657], [6.506, 0.781, 10.597], [6.534, 1.057, 6.082], [5.37, 5.598, 6.094], [4.366, 9.783, 10.457], [4.213, 4.76, 9.474], [8.73, 8.79, 11.512], [0.127, 2.895, 12.206], [9.181, 1.003, 5.723], [1.27, 0.757, 8.954], [7.75, 2.079, 12.819], [8.131, 10.05, 12.361], [0.269, 9.429, 5.858], [5.67, 9.144, 5.89], [8.404, 7.527, 12.446], [3.582, 7.385, 9.444], [2.613, 5.385, 7.698], [6.658, 5.841, 11.795], [7.86, 4.992, 8.259], [8.038, 2.604, 7.44], [5.476, 6.398, 12.76], [3.978, 0.631, 5.858], [2.709, 4.539, 6.314], [8.977, 6.026, 10.352], [3.834, 8.281, 10.8], [3.137, 3.019, 6.611], [5.168, 0.045, 8.155], [8.206, 8.943, 8.482], [1.356, 9.842, 9.674], [0.126, 0.5, 6.24], [1.202, 4.577, 5.721], [2.591, 0.856, 8.027], [3.181, 3.369, 11.583], [9.595, 8.329, 7.903], [6.825, 8.054, 6.164], [5.864, 6.887, 14.231], [2.78, 1.459, 6.526], [4.375, 1.956, 9.622], [8.992, 4.563, 5.919], [8.263, 5.998, 11.842], [10.44, 6.802, 5.929], [9.112, 1.223, 10.715], [10.389, 5.257, 6.402], [1.224, 9.419, 11.226], [3.793, 6.082, 8.538], [10.309, 8.728, 11.387], [9.472, 3.59, 9.887], [7.766, 1.011, 11.626], [3.939, 5.173, 5.426], [8.042, 10.459, 7.916], [7.034, 8.044, 7.793], [0.086, 0.824, 7.853], [4.993, 6.322, 7.495], [9.786, 8.22, 6.288], [7.77, 4.099, 6.909], [8.041, 8.843, 10.062], [9.235, 4.966, 9.128], [5.144, 0.51, 9.715], [6.305, 4.276, 6.251], [5.329, 0.082, 6.532], [10.184, 2.442, 10.714], [7.97, 1.132, 6.804], [10.423, 5.112, 8.036], [2.412, 8.406, 11.553], [4.33, 7.341, 16.532], [4.92, 2.093, 18.315], [5.662, 7.235, 23.995], [9.723, 7.202, 20.435], [4.437, 3.689, 20.337], [7.298, 0.154, 20.189], [7.002, 7.108, 19.575], [1.524, 4.296, 17.128], [8.425, 1.984, 22.233], [1.705, 8.98, 23.621], [4.291, 0.232, 22.522], [7.051, 9.468, 15.143], [9.539, 3.734, 22.522], [5.775, 5.352, 19.876], [5.703, 5.478, 22.039], [2.73, 0.644, 14.354], [1.696, 4.05, 19.684], [7.169, 9.314, 18.033], [8.104, 7.23, 24.048], [2.852, 0.231, 24.046], [3.176, 5.482, 22.234], [10.115, 0.275, 20.271], [0.412, 7.233, 23.993], [9.346, 7.633, 16.069], [5.662, 3.731, 23.997], [0.454, 8.98, 22.036], [2.853, 3.731, 24.049], [1.704, 5.481, 23.621], [8.104, 0.231, 24.046], [6.957, 8.98, 23.623], [6.842, 7.127, 16.69], [1.705, 1.979, 23.622], [1.76, 7.212, 17.242], [0.453, 5.482, 22.035], [2.21, 9.383, 18.934], [0.573, 8.758, 19.948], [4.544, 7.287, 20.391], [3.176, 1.983, 22.233], [8.427, 8.981, 22.232], [8.424, 5.482, 22.231], [0.622, 2.219, 19.969], [10.62, 9.29, 14.294], [4.481, 5.139, 13.143], [4.666, 0.219, 20.293], [8.103, 3.733, 24.049], [5.703, 1.973, 22.04], [3.31, 7.383, 18.583], [0.452, 1.972, 22.037], [5.531, 5.823, 15.932], [2.13, 3.074, 14.767], [6.955, 1.98, 23.624], [5.667, 8.908, 16.605], [4.0, 1.841, 15.587], [0.272, 5.478, 19.899], [3.542, 0.341, 18.492], [6.083, 8.987, 19.969], [4.29, 3.732, 22.526], [8.766, 0.275, 18.565], [2.853, 7.231, 24.047], [5.704, 8.979, 22.039], [7.536, 1.902, 18.419], [9.541, 0.232, 22.52], [6.956, 5.481, 23.624], [3.176, 8.981, 22.232], [0.412, 3.733, 23.991], [4.291, 7.233, 22.523], [5.663, 0.232, 23.995], [0.412, 0.232, 23.993], [6.122, 1.646, 15.711], [6.138, 2.008, 20.007], [9.804, 3.744, 20.425], [9.541, 7.232, 22.52], [1.672, 1.866, 13.309], [4.118, 5.488, 18.5], [4.708, 8.952, 18.464], [10.22, 4.389, 15.239], [8.399, 7.358, 18.014], [4.451, 2.448, 13.678], [6.615, 4.857, 17.736], [4.795, 7.545, 11.843], [4.586, 3.816, 16.312], [1.712, 6.995, 19.848], [0.48, 2.686, 16.365], [8.703, 3.414, 14.088], [6.948, 3.807, 20.186], [1.549, 6.382, 14.6], [10.435, 1.743, 14.526], [7.007, 4.301, 15.013], [6.794, 3.065, 16.815], [2.479, 1.699, 19.534], [0.605, 6.089, 16.12], [9.85, 5.862, 18.049], [2.552, 1.874, 17.058], [9.695, 8.89, 18.524], [4.335, 10.49, 16.524], [3.251, 3.555, 18.459], [9.117, 10.523, 16.528], [8.942, 9.425, 14.878], [10.332, 1.832, 18.154], [8.716, 2.714, 16.132]]}, "run_times": ["melt and quench of 2 cells with the learned potential PET-MAD, 64 runs (172 atoms): 4,223 to 6,069 s each on 4 vCPUs (AMD EPYC).", "r²SCAN relaxation, 127 runs (172 atoms): 439 to 5,403 s each on 16 vCPUs (AMD EPYC, Intel Xeon).", "HSE06 single point, 4 runs (172 atoms): 706 to 1,193 s each on 16 vCPUs (AMD EPYC, Intel Xeon)."]}